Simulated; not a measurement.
{"formula": "SrCaSe2", "space_group": "P4/nmm", "property": "point defect", "of": {"defect": "interstitial Se"}, "method": {"name": "HSE06 supercell at one k-point, with the atoms held where r²SCAN+rVV10 left them after a search in PBEsol, and corrected for its size", "program": "VASP 6.6.1, with our DFT code for the band gap and the permittivities, and pydefect 0.10.1 for the correction"}, "notes": ["Charges from +2 to −2 were calculated, in a supercell of 48 atoms whose images lie 9.6 Å apart. There, at one mean-value k-point, away from Γ, VASP relaxed 16 defect structures with PBEsol, and then, with r²SCAN+rVV10, the best at each charge that the defect held. A relaxation stops, often at its first step in the second functional, once it is predicted to gain under 4 meV more in the first or 8 meV in the second, and that gain is counted. One that runs out of steps may have up to 50 meV left. The size correction (after Kumagai and Oba) uses a static permittivity of 10.7 to 11.3 by axis.", "VASP then ran HSE06 on six of the defect's structures and on the perfect cell, with the atoms held. Those are the states that were stable in r²SCAN or might become so, and the hybrid hasn't tested any other charge. The valence-band top is the perfect cell's highest level, moved by r²SCAN's step from its k-point to the true top, and the gap of 3.0 eV is HSE06's by our DFT code.", "Each charge's spin was chosen at a k-point that splits degenerate levels, and in PBEsol unless another came close there, so a higher one may be the true one. Only its likeliest places were calculated, so a lower one may have been missed. Only the nearest neighbours are listed, so longer bonds may be left out.", "The remaining notes are on the crystal's structure and ground state.", "The gap in r²SCAN+rVV10 is typically 20 to 30% too narrow, by our tests."], "caution": "Some of these results are doubtful; see the notes after them.", "structure": {"origin_choice": 2, "cell": {"a": 4.31, "c": 12.135}, "sites": [["Sr", "2c", 0.25, 0.25, 0.1284], ["Ca", "2c", 0.25, 0.25, 0.6216], ["Se", "2c", 0.25, 0.25, 0.3809], ["Se", "2c", 0.25, 0.25, 0.8688]], "relaxed_in": "r²SCAN+rVV10", "starting_structure": "a calculated one from the Open Quantum Materials Database"}, "values": {"host_band_gap_eV": 2.99, "stable_charges": [2, 1, 0], "transition_levels": [{"charges": "+2/+1", "above_valence_band_eV": 0.01, "below_conduction_band_eV": 2.99}, {"charges": "+1/0", "above_valence_band_eV": 0.25, "below_conduction_band_eV": 2.74}]}, "ground_state": {"method": "r²SCAN+rVV10", "program": "our DFT code", "energy_above_hull_meV_per_atom": 20, "magnetic_order": "none"}, "notes_on_the_results": {"notes": ["As the Fermi level rises through the gap, the defect's charge goes from +2 to +1, then 0. (+2/+1) lies 0.01 eV above the valence-band top and 2.99 eV below the conduction-band bottom. (+1/0) lies 0.25 eV above the valence-band top and 2.74 eV below the conduction-band bottom. No negative state was found to be stable in the gap (though the crossing (0/−2) lies only 0.12 eV inside the conduction band).", "Counting from the valence-band top, the study from r²SCAN+rVV10's energies, in the same gap, has (+1/0) at 0.34 eV.", "At a charge of 0, it has 1 Se at 2.38 Å and 2 Ca at 2.69 Å, and one Se atom has moved 1.1 Å away from it. At a charge of +1, with one unpaired electron and 60% of the atoms' spin on two Se, it has 1 Se at 2.33 Å and 2 Ca at 2.72 Å, and one Se atom has moved 1.1 Å away from it. At a charge of +2, it has 3 Se at 2.51 to 2.69 Å and 2 Ca at 2.69 to 2.93 Å, and one Ca atom has moved 0.8 Å away from it.", "That near the valence-band top, and at so high a charge, (+2/+1) may not lie in the gap at all, given the error of the correction for the cell's size.", "HSE06 often makes so wide a gap too narrow, by a few tenths of an eV or, in the widest, by over 2 eV, so levels may lie further from one edge or both than is given, and one just inside the true gap may be missed.", "The remaining notes are on the crystal's structure and ground state.", "Another structure of this formula, one from Alexandria in space group R-3m, lies 10 meV per atom below the crystal."], "on_the_method": {"known_error": "This sort of defect wasn't checked systematically, but donors' levels deeper than 0.1 eV were 0.3 eV from measured ones on average, and anion vacancies' 0.5 eV."}}, "run_times": {"this_property": ["Our DFT code, r²SCAN single point, 2 runs (8 atoms): 6 s (50 k-points) and 8 s (243 k-points) on 4 vCPUs (AMD EPYC).", "Our DFT code, r²SCAN single point with band energies, 4 runs (8 atoms): from 6 s (50 k-points, bands at 5 k-points) to 13 s (50 k-points, bands at 40 k-points) on 4 vCPUs (AMD EPYC), summing to 35 s.", "Our DFT code, HSE06 single point with band energies (8 atoms, 50 k-points, bands at 2 k-points): 43 s on 16 vCPUs (AMD EPYC).", "Our DFT code, r²SCAN DFPT Γ-point phonons, permittivity and Born charges with their ground state (8 atoms, 100 k-points, further k-points of its own for the field's response): 31 s on 16 vCPUs (AMD EPYC).", "pydefect, finite-size charge corrections, 31 runs: 2 to 5 s each on 4 vCPUs, summing to 86 s.", "Its runs, timed or not, include those on the perfect crystal, and the semilocal search for the defect's structures."]}}